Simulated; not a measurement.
{"formula": "NiFeS4", "space_group": "P2_1/c", "property": "lattice thermal conductivity", "of": {"temperature_K": 300}, "method": {"name": "the phonons' Boltzmann equation with three-phonon, four-phonon and isotope scattering but none by spins, and wave-like tunnelling between branches, on forces from r²SCAN", "program": "The DFT code, phono3py 4.13 and FourPhonon 1.3, with our own scripts for the force constants", "known_error": "In our test of r²SCAN near 300 K on 44 crystals that are bonded in three dimensions, it lay typically 13% above single crystals' measured values and 50% above polycrystals', and one in ten was off by a factor of 2. None of those was a metal or a magnet, or held hydrogen."}, "notes": ["The conductivity is a mean over directions, for the perfect lattice as it is at 0 K, whether or not that survives to this temperature.", "The force constants were fitted to the forces in 118 randomly displaced supercells, with Born charges found by perturbation theory with PBEsol+U, on the crystal as relaxed in that, with a U of 3.5 eV on Fe and 6.2 eV on Ni.", "The forces are those of the antiferromagnetic state that was calculated, at 0 K. Heat that the spins carry is left out, and so is their scattering of phonons. That scattering would lower the lattice's part, above all where the spins are disordered. In our test at 300 K, MnF₂, MnO and MnTe, and NiO and Fe₂O₃ with a U, came out at 0.7 to 1.4 times their measured conductivities, but Cr₂O₃ at 3.4 times.", "The strongest bonds set the cubic forces' share, which says little of a loosely held atom.", "The carriers' medians are weighted by the heat that each mode carries, and that of the free path needn't be the product of the other two. These medians follow whichever modes still carry the heat, so more scattering can raise them.", "Branches are counted from the lowest at each wavevector.", "The phonons' mesh has 729 wavevectors, and a listed mode's share of the heat is that of all its equivalent wavevectors together. The modes nearest Γ also stand for the longer waves that the mesh misses, so their shares, and those of the lowest frequencies, depend on the mesh.", "Tunnelling between branches is in the conductivity, and is left out of the shares of the heat and of the medians.", "The grains' walls are taken to scatter every phonon. The values by axis within one grain include tunnelling.", "The crystal is taken as perfectly ordered, and any mixing of its elements on one kind of site, as in a solid solution, would usually lower the conductivity, and greatly if their masses differ widely.", "An element's sites are numbered in the order in which the structure lists them.", "The heat capacity and the diffusivity too are the vibrations' alone.", "Wavevectors q are in the reciprocal axes of the conventional cell.", "The remaining notes are on the crystal's structure and ground state.", "r²SCAN's large moments can open a gap in a chalcogenide or pnictide of Fe, Co or Ni that is really a metal, as FeSe is, though a real gap may also be over twice as wide.", "r²SCAN can choose the wrong magnetic order, or give one to a crystal that really has none."], "structure": {"cell": {"a": 5.556, "b": 5.537, "c": 5.532, "beta": 89.83}, "sites": [["Ni", "2a", 0, 0, 0], ["Fe", "2d", 0.5, 0, 0.5], ["S", "4e", 0.1187, 0.1037, 0.6039], ["S", "4e", 0.4001, 0.6173, 0.6176]], "relaxed_in": "r²SCAN", "starting_structure": "a calculated one from the Materials Project"}, "values": {"conductivity_W_per_m_K": 18, "conductivity_by_axis_W_per_m_K": {"a": 17, "b": 18, "c": 18}, "isotopically_pure_conductivity_W_per_m_K": 18, "conductivity_in_100_nm_grains_W_per_m_K": 11, "conductivity_by_axis_within_one_100_nm_grain_W_per_m_K": {"a": 11, "b": 11, "c": 11}, "frequency_below_which_heat_is_carried_in_100_nm_grains_cm-1": {"50%": 133, "90%": 268}, "percent_of_heat_by_the_lowest_three_branches_in_100_nm_grains": 59, "lattice_thermal_diffusivity_mm2_per_s": 7.1, "isochoric_heat_capacity_MJ_per_m3_K": 2.48, "heat_carriers": {"median_free_path_nm": 46, "median_speed_km_per_s": 3.9, "median_lifetime_ps": 12, "percent_of_heat_capacity_that_carries_half_the_heat": 2.0}, "frequency_below_which_heat_is_carried_cm-1": {"50%": 111, "90%": 255}, "percent_of_heat_by_frequency_cm-1": {"0 to 50": 13, "50 to 100": 31, "100 to 150": 27, "150 to 200": 8, "200 to 250": 10, "250 to 300": 9, "over 300": 2}, "percent_of_heat_by_branch": {"1": 30, "2": 21, "3": 20, "4": 2, "5": 1, "6": 1, "7 to 36": 25}, "modes_that_carry_the_most_heat": [{"branch": 3, "at": "q = (0, 1/9, 1/9)", "equivalent_wavevectors": 4, "frequency_cm-1": 68, "speed_km_per_s": 6.9, "lifetime_ps": 25, "percent_of_heat": 1.4}, {"branch": 3, "at": "q = (1/9, 1/9, 0)", "equivalent_wavevectors": 4, "frequency_cm-1": 66, "speed_km_per_s": 6.7, "lifetime_ps": 24, "percent_of_heat": 1.3}, {"branch": 1, "at": "q = (0, 1/9, 0)", "equivalent_wavevectors": 2, "frequency_cm-1": 29, "speed_km_per_s": 4.2, "lifetime_ps": 100, "percent_of_heat": 1.3}, {"branch": 1, "at": "q = (1/9, 1/9, 0)", "equivalent_wavevectors": 4, "frequency_cm-1": 40, "speed_km_per_s": 4.2, "lifetime_ps": 59, "percent_of_heat": 1.3}, {"branch": 3, "at": "q = (1/9, 1/9, 1/9)", "equivalent_wavevectors": 4, "frequency_cm-1": 79, "speed_km_per_s": 6.5, "lifetime_ps": 28, "percent_of_heat": 1.3}, {"branch": 2, "at": "q = (1/9, 0, 0)", "equivalent_wavevectors": 2, "frequency_cm-1": 29, "speed_km_per_s": 4.3, "lifetime_ps": 93, "percent_of_heat": 1.2}, {"branch": 1, "at": "q = (0, 1/9, 1/9)", "equivalent_wavevectors": 4, "frequency_cm-1": 41, "speed_km_per_s": 4.2, "lifetime_ps": 53, "percent_of_heat": 1.1}, {"branch": 2, "at": "q = (0, 1/9, 0)", "equivalent_wavevectors": 2, "frequency_cm-1": 29, "speed_km_per_s": 4.3, "lifetime_ps": 87, "percent_of_heat": 1.1}], "heat_capacity_weighted_anharmonic_linewidth_percent_of_frequency": 0.44, "cubic_forces_at_classical_thermal_displacements_percent_of_harmonic": 12, "four_phonon_percent_of_heat_carrying_phonons_scattering": 5, "tunnelling_percent_of_conductivity": 1}, "ground_state": {"method": "r²SCAN", "program": "dft", "energy_above_hull_meV_per_atom": 14, "magnetic_order": "antiferromagnetic"}, "notes_on_the_results": {"notes": ["The conductivity would be 6% higher without four-phonon scattering, and 1% higher in the relaxation-time approximation.", "Our own correction for the longest sound waves, which phono3py's mesh samples poorly, gives 9% of the conductivity.", "By the fitted force constants, the lowest optical mode at Γ is 160 cm⁻¹, moving the atoms mostly along a, with 86% of its kinetic energy on Ni and 12% on S (11% on S2); and the lowest mode of the waves that double the cell, at q = (1/2, 0, 0), is 116 cm⁻¹, moving the atoms mostly along c, with 62% of its kinetic energy on Ni and 38% on S (37% on S1). A mode can be low because its atoms are heavy, so these shares needn't show which atom is held most loosely.", "A separate calculation of its harmonic spectrum, by frozen waves, found no imaginary mode at its own wavevectors."]}, "run_times": {"this_property": ["Drawing of randomly displaced supercells: 3 s on 4 vCPUs (AMD EPYC).", "r²SCAN single point, 122 runs (spin-polarised): from 12 s (36 atoms, 9 k-points) to 55 s (60 atoms, 12 k-points) on 16 vCPUs, summing to 61 min.", "PBEsol+U single point (12 atoms, 48 k-points, spin-polarised): 11 s on 4 vCPUs (AMD EPYC).", "PBEsol+U single point (12 atoms, 250 k-points, spin-polarised): 15 s on 16 vCPUs (AMD EPYC).", "PBEsol+U relaxation (12 atoms, 48 k-points, spin-polarised, 5 steps): 5 s on 16 vCPUs (AMD EPYC).", "PBEsol+U single point with band energies, 2 runs (12 atoms, 250 k-points, spin-polarised): 18 s (bands at 37 k-points) and 24 s (bands at 195 k-points) on 16 vCPUs (AMD EPYC).", "PBEsol+U DFPT permittivity and Born charges with their ground state (12 atoms, 128 k-points, further k-points of its own for the field's response, spin-polarised): 1.9 min on 16 vCPUs (AMD EPYC).", "phono3py and FourPhonon, phonon Boltzmann transport with three-phonon scattering and randomly sampled four-phonon processes, after a fit of force constants to given forces (12 atoms, 729 three-phonon q-points): 9.2 min on 16 vCPUs (AMD EPYC).", "Together these used 20 vCPU-hours."]}}